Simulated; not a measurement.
{"formula": "Ti4CoCu", "space_group": "P4/mmm", "property": "optical response and colour of a metal", "method": {"name": "r²SCAN", "program": "dft", "known_error": "In our tests on 21 metals, its reflectance near 633 nm missed the measured one by 4 percentage points in the median, but by 19 to 28 in copper, TiN and AuAl₂, and in an earlier test by 38 in VN."}, "notes": ["The spectrum is that of independent particles, without local fields or spin–orbit coupling. The free electrons' damping isn't calculated, but taken as 0.1 eV. The transitions between bands are smeared by 0.1 eV, and their lifetimes, which would smooth peaks and dips, are left out.", "A reflectance is a flat surface's at normal incidence, and the colour is that of its mirror reflection in daylight. They and ε are means over polarisations. The film is free-standing and has that mean ε, and the sunlight is AM1.5G. The sphere is far smaller than the wavelength, and a value for a range is a mean over photon energy.", "These are the figures of the magnetic order that is given, and can change much with that order. The plasma energy and colour can be far off if the moments are false.", "The lowest plasmon is taken as the first energy at which ε₁ rises through zero with an ε₂ under 2, or under 5 if that zero is sharp. The strongest peak of energy loss can lie far higher. Over 8 eV ε₁ often grazes zero, so the plasmon can be many eV wide, and another zero could have counted. Its energy hasn't been tested against measurement.", "The remaining notes are on the crystal's structure and ground state.", "r²SCAN puts the magnetic metals Cr, Fe and Co too low in energy beside many of their compounds, so one that has been made can seem unstable, most of all where that element is among its competing phases.", "r²SCAN can give a metal moments that are too large, or that the real one lacks, and can choose the wrong order."], "caution": "The crystal's structure or ground state is in some doubt; see the notes after the results.", "structure": {"cell": {"a": 2.961, "c": 10.139}, "sites": [["Ti", "2g", 0, 0, 0.3323], ["Ti", "2h", 0.5, 0.5, 0.1488], ["Co", "1a", 0, 0, 0], ["Cu", "1d", 0.5, 0.5, 0.5]], "relaxed_in": "r²SCAN", "starting_structure": "a calculated one from the Open Quantum Materials Database"}, "values": {"unscreened_plasma_energy_of_free_electrons_eV": 3.56, "least_unscreened_plasma_energy_over_polarisations_eV": 2.53, "polarisation_of_plasmon_and_onset": "across c", "lowest_plasmon_eV": 16.17, "interband_onset_eV": null, "reflectance_percent": {"450 nm": 53, "550 nm": 61, "633 nm": 59, "650 nm": 58}, "permittivity_at_633_nm": {"ε1": 1.1, "ε2": 29}, "interband_ε2": {"0.5 eV": 63, "0.75 eV": 47, "1 eV": 35, "1.25 eV": 36, "1.5 eV": 32, "2 eV": 29, "3 eV": 14, "5 eV": 9.2}, "colour_CIELAB": {"L*": 82, "a*": -3, "b*": 6, "C*": 7}, "sunlight_absorbed_by_an_opaque_piece_percent": 40, "daylight_through_a_10_nm_film_percent": 17, "width_of_hyperbolic_range_eV": 0.0, "absorption_of_a_small_sphere_in_water_um2_per_um3": {"400 to 700 nm": 14, "700 to 1350 nm": 4.0}, "mean_interband_ε2_from_800_to_2500_nm": 41}, "ground_state": {"method": "r²SCAN", "program": "dft", "energy_above_hull_meV_per_atom": 10, "magnetic_order": "ferromagnetic", "kind_of_order_is_decided_in_this_method": false}, "notes_on_the_results": {"notes": ["The free electrons' plasma energy is 3.56 eV (4.0 across c and 2.5 along c). The plasmon is given for light polarised across c, where the crystal conducts best. That polarisation's ε₁ first rises through zero at 0.68 eV, but with an ε₂ of 43 that is too damped to count as a plasmon. The lowest zero that is sharp, or has little loss, is the plasmon at 16.17 eV.", "For light polarised across c, the ε₂ of the transitions between bands is already over 1 at 0.3 eV, the lowest energy that is looked at, so no onset is given. A clear window, in which it stays under 1 just above the plasmon, is looked for only where the plasmon lies under 5 eV.", "At 633 nm, depending on the polarisation, it reflects 60% across c and 55% along c, a contrast of 5 points.", "The absorption of a small sphere of it in water has no strong, clear peak between 0.5 and 5 eV, but rises to 56 μm² per μm³ by 5 eV. The sphere's plasmon needs ε₁ near −3.5 and a small ε₂.", "From 2.77 eV to 3.68 eV, ε₁ is negative for one polarisation and positive for another, and that is the widest of several such stretches. But to count as hyperbolic it has to be larger in size than ε₂ in both, and no such range is 0.05 eV wide. Within that stretch it comes nearest at 2.89 eV, where ε is −3.2 + 15i across c and 2.5 + 12i along c.", "The remaining notes are on the crystal's structure and ground state.", "The magnetic order is undecided, since the lowest states are too close to rank with confidence."]}, "run_times": {"this_property": ["r²SCAN single point with independent-particle optics (6 atoms, 1,152 k-points, 53 empty bands, spin-polarised): 28 min on 4 vCPUs (AMD EPYC)."]}}